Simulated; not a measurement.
{"formula": "BeGeN2", "space_group": "Pna2_1", "property": "surface energy and band edges", "of": {"face": "(0 1 0)", "termination": "BeGeN2, with BeGeN2 at 1.47 Å beneath it as cut"}, "method": {"name": "r²SCAN on a slab, with HSE06 for the band edges that are marked so", "program": "dft", "known_error": "In our tests on ten faces, ionisation energies were on average 0.4 eV off in HSE06 and 0.8 in r²SCAN, and up to 1.1 and 1.7 too low (MgO), and seven faces' affinities 0.3 and 0.4 eV off on average, and up to 0.9 and 1.2; the surface energy is untested."}, "notes": ["The band edges are the crystal's own, and leave out the face's states in the gap.", "The cut breaks 8.0 Be–N (1.76 Å) and 8.0 Ge–N (1.86 Å) bonds per nm², for the two new faces together.", "The slab is bare and stoichiometric. A learned potential (PET-OMat) chose its cut and starting positions, from which r²SCAN relaxed it, with its middle held. A reconstruction may have been missed.", "The remaining notes are on the crystal's structure and ground state.", "The gap in r²SCAN is typically 20 to 30% too narrow, by our tests."], "structure": {"cell": {"a": 5.144, "b": 5.906, "c": 4.838}, "sites": [["Be", "4a", 0.0803, 0.1251, 0], ["Ge", "4a", 0.09, 0.6246, -0.0002], ["N", "4a", 0.0739, 0.1171, 0.366], ["N", "4a", 0.0892, 0.6326, 0.3856]], "relaxed_in": "r²SCAN", "starting_structure": "a calculated one from the Materials Project", "slab": {"atoms": 48, "thickness_A": 17.7, "surface_cell": {"a": 4.84, "b": 5.14, "gamma": 90.0}}}, "values": {"surface_energy_J_per_m2": 2.13, "ionisation_energy_eV": 6.42, "electron_affinity_eV": 2.28, "ionisation_energy_hse06_eV": 6.88, "electron_affinity_hse06_eV": 1.85, "gap_at_face_eV": 3.03, "filled_surface_states_above_valence_top_eV": 0.15, "empty_surface_states_below_conduction_bottom_eV": 0.95, "tensile_surface_stress_averaged_over_directions_N_per_m": -0.8, "outer_atoms_move_out_from_slab_middle_A": {"N": -0.03, "Ge": -0.2, "Be": -0.22}}, "ground_state": {"method": "r²SCAN", "program": "dft", "energy_above_hull_meV_per_atom": 0, "magnetic_order": "none"}, "run_times": {"this_property": ["The learned potential PET-OMat, first guess at the structure, which DFT may not use (16 atoms): 13 s on 4 vCPUs (AMD EPYC).", "The learned potential PET-OMat, screening and relaxations of candidate slabs, 4 runs (at most 128 atoms): from 49 s (1 face) to 6.7 min (13 faces) on 16 vCPUs, summing to 10 min.", "r²SCAN relaxation in a fixed cell, 6 runs (cell with vacuum): from 14 s (32 atoms, 12 k-points, 6 steps) to 44 s (80 atoms, 12 k-points, 7 steps) on 16 vCPUs (AMD EPYC), summing to 2.6 min.", "r²SCAN single point, 8 runs: from 11 s (16 atoms, 105 k-points) to 39 s (32 atoms, 20 k-points, cell with vacuum) on 4 vCPUs (AMD EPYC), summing to 3.1 min.", "r²SCAN single point, 7 runs: from 16 s (48 atoms, 15 k-points, cell with vacuum) to 4.1 min (80 atoms, 84 k-points, cell with vacuum) on 16 vCPUs (AMD EPYC), summing to 6.6 min.", "r²SCAN single point with band energies, 3 runs (cell with vacuum): from 45 s (48 atoms, 20 k-points, bands at 38 k-points) to 66 s (80 atoms, 15 k-points, bands at 22 k-points) on 16 vCPUs (AMD EPYC), summing to 2.6 min.", "r²SCAN single point with band energies, 2 runs (16 atoms, bands at 1 k-point): 6 s (36 k-points) and 8 s (54 k-points) on 4 vCPUs (AMD EPYC).", "HSE06 single point (16 atoms, 36 k-points): 8 s on 16 vCPUs (AMD EPYC).", "HSE06 single point, 3 runs (cell with vacuum): from 1.7 min (32 atoms, 9 k-points) to 4.8 min (48 atoms, 6 k-points) on 16 vCPUs (AMD EPYC), summing to 8.2 min.", "Together these used 8.4 vCPU-hours.", "These runs were for 4 cuts of its faces together."]}}